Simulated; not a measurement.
{"formula": "SrCaZnSbAs", "space_group": "Cmc2_1", "property": "refractive index and optical absorption", "method": {"name": "r²SCAN+rVV10 by independent particles, moved to HSE06's gap, without excitons, local fields, phonons or spin–orbit coupling", "program": "dft", "known_error": "In our tests on 54 crystals with direct gaps over 1.2 eV, it missed the refractive index measured below the gap by 3% on average, while Abbe numbers were about a quarter too high, and absorption near the edge was often only half the measured."}, "notes": ["If p, d or f levels of Sb form a band edge, spin–orbit coupling mixes them, which can brighten a weak or forbidden transition, though not one that parity forbids.", "The remaining notes are on the crystal's structure and ground state.", "Without spin–orbit coupling, a narrow gap in r²SCAN+rVV10 of a compound of Sb, Te, Hg or Tl can be too wide as well as too narrow."], "caution": "Some of these results are doubtful; see the notes after them.", "structure": {"cell": {"a": 4.392, "b": 16.537, "c": 7.512}, "sites": [["Sr", "4a", 0, 0.2175, 0], ["Ca", "4a", 0, 0.0285, 0.3551], ["Zn", "4a", 0, 0.4101, 0.1962], ["Sb", "4a", 0, 0.4305, 0.5681], ["As", "4a", 0, 0.1596, 0.609]], "relaxed_in": "r²SCAN+rVV10", "starting_structure": "a calculated one from the Open Quantum Materials Database"}, "values": {"refractive_index_at_long_wavelengths": 3.16, "electronic_permittivity": 9.96, "refractive_index_at_589_nm": 3.64, "refractive_index_at_589_nm_by_polarisation": {"along a": 3.61, "along b": 3.59, "along c": 3.71}, "birefringence_at_long_wavelengths": 0.043, "birefringence_at_589_nm": 0.126, "abbe_number": null, "onset_of_direct_absorption_at_1_per_μm_eV": 1.25, "onset_above_band_gap_eV": 0.27, "onset_of_direct_absorption_at_10_per_μm_eV": 2.3, "direct_absorption_at_589_nm_per_μm": 7.4, "efficiency_of_an_ideal_solar_cell_0.5_μm_thick_by_direct_absorption_percent": 24.1}, "ground_state": {"method": "r²SCAN+rVV10", "program": "dft", "energy_above_hull_meV_per_atom": 21, "magnetic_order": "none"}, "notes_on_the_results": {"notes": ["Every transition is moved up by 0.30 eV, which makes the least direct gap 1.02 eV, as in HSE06. The band gap in HSE06 is 0.98 eV, and without phonons nothing is absorbed between the two.", "The transition across r²SCAN+rVV10's least direct gap, at Γ, is weak: its Kane energy 2|p|²/m is 0.26 eV, as a mean over polarisations (0.78 along a, 0.00 along b and 0.00 along c). The first transition at that point whose mean Kane energy is 1 eV or more lies 0.24 eV higher.", "The polarisations' onsets lie close together: their spread, from where one reaches 1 per μm to where all do, is 0.03 eV.", "Up to 8 eV, the mean ε₂, smoothed by 0.1 eV, has a peak of 17 at 3.3 eV.", "Light of 589 nm lies above the direct gap, so the index there is the real part of a complex one, which we haven't tested and which can change fast with the wavelength. The mean index rises by 0.5265 from 656 to 486 nm, for an Abbe number of 5.0, which doesn't count, since the crystal absorbs at or near those wavelengths.", "Sunlight (AM1.5G) offers 49.3 mA/cm² above the band gap of 0.98 eV, of which a film 500 nm thick on a mirror, with no reflection at its front, absorbs 38.2. With only the radiative loss of a perfect absorber with that gap, a film's efficiency would be 24.1%.", "Spin–orbit coupling, which is left out, narrows the least direct gap by 0.10 eV, and may move the onsets by as much.", "The onsets share the error of HSE06's gap. In our tests on 27 semiconductors to which it gave under 1 eV, HSE06 missed the measured gap by 0.2 eV on average."]}, "run_times": {"this_property": ["HSE06 single point with band energies (10 atoms, 72 k-points, bands at 2 k-points): 32 s on 16 vCPUs (AMD EPYC).", "r²SCAN+rVV10 single point with independent-particle optics (10 atoms, 144 k-points, 132 bands, k·p interpolation between the k-points): 95 s on 4 vCPUs (AMD EPYC).", "r²SCAN+rVV10 single point with independent-particle optics (10 atoms, 144 k-points, 1 k-point for the optics, 36 empty bands): 60 s on 4 vCPUs (AMD EPYC).", "Together these used 19 vCPU-minutes."]}}